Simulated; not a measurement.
{"formula": "Hf6ZnAl2", "space_group": "P-62m", "property": "orbital make-up of the electronic states", "method": {"name": "r²SCAN, with Löwdin's projections of the states", "program": "our DFT code", "known_error": "In our tests on 61 crystals, our DFT code and VASP agreed within 0.05 eV on a centre and 1 point on a share nine times in ten, but another choice of orbitals often changes a share by 10 to 60% of itself, and typically moves a centre by 0.1 eV, or by 0.3 for an early metal's d and 0.7 for a metal's p."}, "notes": ["Our DFT code projects the states on free atoms' orbitals, made orthogonal by Löwdin's method, and our own script averages over energy, so counts and shares are approximate.", "A shell's centre is the mean energy of the middle 80% of its filled states, over all its element's atoms, and its marks are the means around their 10% and 90% points. Its count includes its share of the bonds, so a formally empty shell has one too.", "In our tests against measurement (in arXiv:1505.05245 and arXiv:2007.11150), r²SCAN put the d states of Zn and Cd 1.6 to 3.2 eV too high.", "Energies are from the Fermi level, and states are counted down to −17 eV. A shell may have gaps between its marks, so its centre is a mean and needn't be a level. Weight in a distant band can pull a mark far out, and the centre too.", "Densities of states are of both spins, and are converged to about 5%, except beside narrow peaks and in dips. Those at the Fermi level are averaged over about 0.1 eV, so beside a steep edge they take in its tail.", "The rest of the states lies in shells that aren't named, such as most elements' outer s, or in no orbital, as between the atoms. Most metals' empty p shells aren't projected on, so their neighbours' counts and shares take in part of that weight.", "These states are calculated without spin–orbit coupling, which would split Hf 5d."], "values": {"filled_shells": {"Hf 5d": {"electrons_per_atom": 3.1, "centre_eV": -1.55, "lower_mark_eV": -4.4, "upper_mark_eV": -0.3}, "Zn 3d": {"electrons_per_atom": 9.9, "centre_eV": -7.47, "lower_mark_eV": -7.6, "upper_mark_eV": -7.4}, "Al 3p": {"electrons_per_atom": 2.4, "centre_eV": -2.35, "lower_mark_eV": -5.1, "upper_mark_eV": -0.6}}, "states_at_the_fermi_level_per_eV_per_atom": 0.77, "mean_states_per_eV_per_atom_in_ranges_from_the_fermi_level": {"−1.5 to 0 eV": 1.01, "−0.3 to 0 eV": 0.9, "0 to 0.3 eV": 0.67, "0 to 1.5 eV": 0.72}, "shares_at_the_fermi_level_percent": {"Hf 5d": 81, "Al 3p": 6, "Zn 3d": 1, "the rest": 12}, "states_at_the_fermi_level_per_eV_per_atom_of_its_element": {"Hf 5d": 0.94, "Zn 3d": 0.037, "Al 3p": 0.23}}, "structure": {"cell": {"a": 7.844, "c": 3.377}, "sites": [["Hf", "3f", 0.3941, 0, 0], ["Hf", "3g", 0.7308, 0, 0.5], ["Zn", "1a", 0, 0, 0], ["Al", "2d", "1/3", "2/3", 0.5]], "relaxed_in": "r²SCAN", "starting_structure": "a calculated one from the Alexandria database"}, "ground_state": {"method": "r²SCAN", "program": "our DFT code", "energy_above_hull_meV_per_atom": 36, "magnetic_order": "none"}, "notes_on_the_results": {"notes": ["Within 1.5 eV of the Fermi level the density of states, per eV and atom and averaged over about 0.1 eV, is highest (1.41) at −0.75 eV. It stays above half of that from −1.18 to +0.13 eV. Within 1.5 eV of the Fermi level it is lowest (0.49) at +0.40 eV."]}, "run_times": {"this_property": ["Our DFT code, r²SCAN single point with density of states (9 atoms, 396 k-points, 1,900-point k-mesh for the density of states): 28 s on 16 vCPUs (AMD EPYC)."]}}